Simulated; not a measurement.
{"formula": "Y2Ni4Ga3Ge", "space_group": "P-4m2", "property": "orbital make-up of the electronic states", "method": {"name": "r²SCAN, with Löwdin's projections of the states", "program": "our DFT code", "known_error": "In our tests on 61 crystals, our DFT code and VASP agreed within 0.05 eV on a centre and 1 point on a share nine times in ten, but another choice of orbitals often changes a share by 10 to 60% of itself, and typically moves a centre by 0.1 eV, or by 0.3 for an early metal's d and 0.7 for a metal's p."}, "notes": ["Our DFT code projects the states on free atoms' orbitals, made orthogonal by Löwdin's method, and our own script averages over energy, so counts and shares are approximate.", "A shell's centre is the mean energy of the middle 80% of its filled states, over all its element's atoms, and its marks are the means around their 10% and 90% points. Its count includes its share of the bonds, so a formally empty shell has one too.", "Energies are from the Fermi level, and states are counted down to −12 eV, or −17 for Y 4d, Ga 4s, Ga 4p, Ge 4s and Ge 4p. A shell may have gaps between its marks, so its centre is a mean and needn't be a level. Weight in a distant band can pull a mark far out, and the centre too.", "Densities of states are of both spins, and are converged to about 5%, except beside narrow peaks and in dips. Those at the Fermi level are averaged over about 0.1 eV, so beside a steep edge they take in its tail.", "The rest of the states lies in shells that aren't named, such as most elements' outer s, or in no orbital, as between the atoms. Most metals' empty p shells aren't projected on, so their neighbours' counts and shares take in part of that weight.", "The d shell of Y is wide enough to take in part of the neighbours' states, so its weight in the filled states and at the Fermi level can be too high."], "caution": "The crystal's structure or ground state is in some doubt; see the notes after the results.", "structure": {"cell": {"a": 4.059, "c": 9.677}, "sites": [["Y", "2g", 0, 0.5, 0.2502], ["Ni", "1a", 0, 0, 0], ["Ni", "1b", 0.5, 0.5, 0], ["Ni", "2g", 0, 0.5, 0.6289], ["Ga", "1c", 0.5, 0.5, 0.5], ["Ga", "2g", 0, 0.5, 0.8718], ["Ge", "1d", 0, 0, 0.5]], "relaxed_in": "r²SCAN", "starting_structure": "a calculated one from the Alexandria database"}, "values": {"filled_shells": {"Y 4d": {"electrons_per_atom": 2.1, "centre_eV": -2.62, "lower_mark_eV": -7.2, "upper_mark_eV": -0.3}, "Ni 3d": {"electrons_per_atom": 8.9, "centre_eV": -2.03, "lower_mark_eV": -3.3, "upper_mark_eV": -1.1}, "Ga 4s": {"electrons_per_atom": 1.2, "centre_eV": -6.87, "lower_mark_eV": -8.9, "upper_mark_eV": -2.9}, "Ga 4p": {"electrons_per_atom": 2.5, "centre_eV": -2.91, "lower_mark_eV": -6.4, "upper_mark_eV": -0.6}, "Ge 4s": {"electrons_per_atom": 1.3, "centre_eV": -9.13, "lower_mark_eV": -11.1, "upper_mark_eV": -4.1}, "Ge 4p": {"electrons_per_atom": 3.0, "centre_eV": -3.62, "lower_mark_eV": -7.2, "upper_mark_eV": -0.7}}, "states_at_the_fermi_level_per_eV_per_atom": 0.51, "mean_states_per_eV_per_atom_in_ranges_from_the_fermi_level": {"−1.5 to 0 eV": 0.74, "−0.3 to 0 eV": 0.56, "0 to 0.3 eV": 0.54, "0 to 1.5 eV": 0.44}, "shares_at_the_fermi_level_percent": {"Ni 3d": 37, "Y 4d": 25, "Ga 4p": 24, "Ge 4p": 5, "Ga 4s": 3, "the rest": 7}, "states_at_the_fermi_level_per_eV_per_atom_of_its_element": {"Y 4d": 0.64, "Ni 3d": 0.47, "Ga 4s": 0.047, "Ga 4p": 0.4, "Ge 4s": 0.017, "Ge 4p": 0.27}}, "ground_state": {"method": "r²SCAN", "program": "our DFT code", "energy_above_hull_meV_per_atom": 35, "magnetic_order": "ferromagnetic", "kind_of_order_is_decided_in_this_method": false}, "notes_on_the_results": {"notes": ["Within 1.5 eV of the Fermi level the density of states, per eV and atom and averaged over about 0.1 eV, is highest (1.73) at the lower end of that range. Within 1.5 eV of the Fermi level it is lowest (0.35) at +1.25 eV.", "The remaining notes are on the crystal's structure and ground state.", "The magnetic order is undecided, since the lowest states are too close to rank with confidence. DFT often gives a metal weak moments that the real one lacks, so this one's may not be real."]}, "run_times": {"this_property": ["Our DFT code, r²SCAN single point with density of states, 2 runs (10 atoms, 1,792-point k-mesh for the density of states, spin-polarised): 70 s (324 k-points) and 2.1 min (1,014 k-points) on 16 vCPUs (AMD EPYC)."]}}